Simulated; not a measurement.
{"formula": "RbAl(NH2)4", "space_group": "P4/n", "property": "effective masses", "method": {"name": "r²SCAN+rVV10 without spin–orbit coupling or phonons, as the bare bands' conductivity masses, averaged over each edge's carriers at 300 K", "program": "The DFT code and BoltzTraP2 26.3.1", "known_error": "We have no test on bands as narrow as its holes', whose masses depend strongly on the functional, and whose real carriers often hop as small polarons, while in our tests the electrons' masses of 12 semiconductors were 8% off HSE06's."}, "notes": ["A carrier's mass is the harmonic mean over directions.", "The distance to the next band is the least at one k-point, among the states within 0.1 eV of the edge.", "The remaining notes are on the crystal's structure and ground state.", "The gap in r²SCAN+rVV10 is typically 20 to 30% too narrow, by our tests."], "structure": {"origin_choice": 2, "cell": {"a": 7.181, "c": 5.164}, "sites": [["Rb", "2c", 0.25, 0.25, 0.232], ["Al", "2a", 0.25, 0.75, 0], ["N", "8g", 0.0788, 0.6523, 0.2308], ["H", "8g", 0.0381, 0.4236, 0.8008], ["H", "8g", 0.0665, 0.7141, 0.4066]], "relaxed_in": "r²SCAN+rVV10", "starting_structure": "a measured one from the Crystallography Open Database"}, "values": {"electron_mass_mₑ": 0.43, "electron_masses_by_direction_mₑ": {"in the ab plane": 0.42, "along c": 0.45}, "electron_density_of_states_mass_mₑ": 0.43, "effective_density_of_conduction_states_at_300_K_per_cm3": 7e+18, "conduction_bottom_at": "Γ", "distance_to_the_next_conduction_band_eV": 1.55, "hole_mass_mₑ": 6.1, "hole_masses_by_direction_mₑ": {"in the ab plane": 17, "along c": 2.7}, "hole_density_of_states_mass_mₑ": 12, "effective_density_of_valence_states_at_300_K_per_cm3": 1e+21, "valence_top_at": "Γ", "distance_to_the_next_valence_band_eV": 0.0}, "ground_state": {"method": "r²SCAN+rVV10", "program": "dft", "energy_above_hull_meV_per_atom": 0, "magnetic_order": "none"}, "notes_on_the_results": {"notes": ["The remaining notes are on the crystal's structure and ground state.", "Its volume ends 10% smaller than in the measured structure from which it began. The calculation leaves out thermal and zero-point expansion."]}, "run_times": {"this_property": ["r²SCAN+rVV10 single point with band energies, 6 runs (28 atoms, 48 k-points): from 6 s (bands at 35 k-points) to 14 s (bands at 320 k-points) on 16 vCPUs (AMD EPYC), summing to 53 s.", "r²SCAN+rVV10 single point with band energies (28 atoms, 48 k-points, bands at 1 k-point): 9 s on 4 vCPUs (AMD EPYC).", "BoltzTraP2, band interpolation and Boltzmann transport (28 atoms, 5 bands, 368 irreducible k-points): 12 s on 4 vCPUs (Intel Xeon).", "Together these used 16 vCPU-minutes."]}}